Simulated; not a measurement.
{"formula": "MnRh4In3", "space_group": "P4/mmm", "property": "orbital make-up of the electronic states", "method": {"name": "r²SCAN, with Löwdin's projections of the states", "program": "our DFT code", "known_error": "In our tests on 61 crystals, our DFT code and VASP agreed within 0.05 eV on a centre and 1 point on a share nine times in ten, but another choice of orbitals often changes a share by 10 to 60% of itself, and typically moves a centre by 0.1 eV, or by 0.3 for an early metal's d and 0.7 for a metal's p."}, "notes": ["Our DFT code projects the states on free atoms' orbitals, made orthogonal by Löwdin's method, and our own script averages over energy, so counts and shares are approximate.", "A shell's centre is the mean energy of the middle 80% of its filled states, over all its element's atoms, and its marks are the means around their 10% and 90% points. Its count includes its share of the bonds, so a formally empty shell has one too.", "Energies are from the Fermi level, and states are counted down to −12 eV, or −17 for In 5s and In 5p. A shell may have gaps between its marks, so its centre is a mean and needn't be a level. Weight in a distant band can pull a mark far out, and the centre too.", "Densities of states are of both spins, and are converged to about 5%, except beside narrow peaks and in dips. Those at the Fermi level are averaged over about 0.1 eV, so beside a steep edge they take in its tail.", "The rest of the states lies in shells that aren't named, such as most elements' outer s, or in no orbital, as between the atoms. Most metals' empty p shells aren't projected on, so their neighbours' counts and shares take in part of that weight.", "These states are calculated without spin–orbit coupling, which would split In 5p.", "The remaining notes are on the crystal's structure and ground state.", "r²SCAN can give a metal moments that are too large, or that the real one lacks, and can choose the wrong order."], "values": {"filled_shells": {"Mn 3d": {"electrons_per_atom": 5.4, "centre_eV": -3.0, "lower_mark_eV": -4.4, "upper_mark_eV": -1.2}, "Rh 4d": {"electrons_per_atom": 8.5, "centre_eV": -2.44, "lower_mark_eV": -4.4, "upper_mark_eV": -1.1}, "In 5s": {"electrons_per_atom": 1.0, "centre_eV": -6.83, "lower_mark_eV": -9.0, "upper_mark_eV": -3.6}, "In 5p": {"electrons_per_atom": 2.1, "centre_eV": -3.98, "lower_mark_eV": -7.4, "upper_mark_eV": -1.4}}, "states_at_the_fermi_level_per_eV_per_atom": 0.19, "mean_states_per_eV_per_atom_in_ranges_from_the_fermi_level": {"−1.5 to 0 eV": 0.76, "−0.3 to 0 eV": 0.2, "0 to 0.3 eV": 0.22, "0 to 1.5 eV": 0.43}, "shares_at_the_fermi_level_percent": {"Rh 4d": 59, "In 5p": 22, "Mn 3d": 8, "In 5s": 3, "the rest": 8}, "states_at_the_fermi_level_per_eV_per_atom_of_its_element": {"Mn 3d": 0.13, "Rh 4d": 0.22, "In 5s": 0.013, "In 5p": 0.11}}, "structure": {"cell": {"a": 4.474, "c": 6.338}, "sites": [["Mn", "1a", 0, 0, 0], ["Rh", "4i", 0, 0.5, 0.2471], ["In", "1b", 0, 0, 0.5], ["In", "1c", 0.5, 0.5, 0], ["In", "1d", 0.5, 0.5, 0.5]], "relaxed_in": "r²SCAN", "starting_structure": "a calculated one from the Alexandria database"}, "ground_state": {"method": "r²SCAN", "program": "our DFT code", "energy_above_hull_meV_per_atom": 0, "magnetic_order": "ferromagnetic"}, "notes_on_the_results": {"notes": ["Within 1.5 eV of the Fermi level the density of states, per eV and atom and averaged over about 0.1 eV, is highest (1.73) at the lower end of that range. Within 1.5 eV of the Fermi level it is lowest (0.18) at +0.05 eV."]}, "run_times": {"this_property": ["Our DFT code, r²SCAN single point with density of states (8 atoms, 384 k-points, 2,475-point k-mesh for the density of states, spin-polarised): 33 s on 16 vCPUs (AMD EPYC)."]}}